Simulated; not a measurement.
{"formula": "Y4Ni3Ge8", "space_group": "Pmm2", "property": "optical response and colour of a metal", "method": {"name": "r²SCAN", "program": "dft", "known_error": "In our tests on 21 metals, its reflectance near 633 nm missed the measured one by 4 percentage points in the median, but by 19 to 28 in copper, TiN and AuAl₂, and in an earlier test by 38 in VN."}, "notes": ["The spectrum is that of independent particles, without local fields or spin–orbit coupling. The free electrons' damping isn't calculated, but taken as 0.1 eV. The transitions between bands are smeared by 0.1 eV, and their lifetimes, which would smooth peaks and dips, are left out.", "A reflectance is a flat surface's at normal incidence, and the colour is that of its mirror reflection in daylight. They and ε are means over polarisations. The film is free-standing and has that mean ε, and the sunlight is AM1.5G. The sphere is far smaller than the wavelength, and a value for a range is a mean over photon energy.", "The lowest plasmon is taken as the first energy at which ε₁ rises through zero with an ε₂ under 2, or under 5 if that zero is sharp. The strongest peak of energy loss can lie far higher. Over 8 eV ε₁ often grazes zero, so the plasmon can be many eV wide, and another zero could have counted. Its energy hasn't been tested against measurement."], "values": {"unscreened_plasma_energy_of_free_electrons_eV": 4.03, "least_unscreened_plasma_energy_over_polarisations_eV": 2.16, "polarisation_of_plasmon_and_onset": "along a", "lowest_plasmon_eV": 16.14, "interband_onset_eV": null, "reflectance_percent": {"450 nm": 48, "550 nm": 50, "633 nm": 50, "650 nm": 50}, "permittivity_at_633_nm": {"ε1": 3.4, "ε2": 19}, "interband_ε2": {"0.5 eV": 58, "0.75 eV": 30, "1 eV": 20, "1.25 eV": 17, "1.5 eV": 19, "2 eV": 19, "3 eV": 14, "5 eV": 10}, "colour_CIELAB": {"L*": 76, "a*": 0, "b*": 2, "C*": 2}, "sunlight_absorbed_by_an_opaque_piece_percent": 46, "daylight_through_a_10_nm_film_percent": 25, "width_of_hyperbolic_range_eV": 0.0, "absorption_of_a_small_sphere_in_water_um2_per_um3": {"400 to 700 nm": 14, "700 to 1350 nm": 6.7}, "mean_interband_ε2_from_800_to_2500_nm": 25}, "structure": {"cell": {"a": 4.056, "b": 4.095, "c": 16.596}, "sites": [["Y", "1a", 0, 0, 0], ["Y", "1b", 0, 0.5, 0.495], ["Y", "1c", 0.5, 0, 0.7841], ["Y", "1d", 0.5, 0.5, 0.2819], ["Ni", "1a", 0, 0, 0.2033], ["Ni", "1b", 0, 0.5, 0.7104], ["Ni", "1c", 0.5, 0, 0.5665], ["Ge", "1a", 0, 0, 0.3414], ["Ge", "1a", 0, 0, 0.6388], ["Ge", "1b", 0, 0.5, 0.132], ["Ge", "1b", 0, 0.5, 0.8489], ["Ge", "1c", 0.5, 0, 0.1333], ["Ge", "1c", 0.5, 0, 0.4287], ["Ge", "1d", 0.5, 0.5, 0.639], ["Ge", "1d", 0.5, 0.5, 0.941]], "relaxed_in": "r²SCAN", "starting_structure": "a guess, made by putting other elements into another crystal's structure, and relaxing or resizing it with learned potentials"}, "ground_state": {"method": "r²SCAN", "program": "dft", "energy_above_hull_meV_per_atom": 2, "magnetic_order": "none"}, "notes_on_the_results": {"notes": ["The free electrons' plasma energy is 4.03 eV (4.9 along a, 4.5 along b and 2.2 along c). The plasmon is given for light polarised along a, where the crystal conducts best. That polarisation's ε₁ first rises through zero at 1.22 eV, but with an ε₂ of 23 that is too damped to count as a plasmon. The lowest zero that is sharp, or has little loss, is the plasmon at 16.14 eV.", "For light polarised along a, the ε₂ of the transitions between bands is already over 1 at 0.3 eV, the lowest energy that is looked at, so no onset is given. A clear window, in which it stays under 1 just above the plasmon, is looked for only where the plasmon lies under 5 eV.", "At 633 nm, depending on the polarisation, it reflects 53% along a, 48% along b and 49% along c, a contrast of 5 points.", "The absorption of a small sphere of it in water has no strong, clear peak between 0.5 and 5 eV, but rises to 50 μm² per μm³ by 5 eV. The sphere's plasmon needs ε₁ near −3.5 and a small ε₂.", "From 3.61 eV to 4.69 eV, ε₁ is negative for one polarisation and positive for another, and that is the widest of several such stretches. But to count as hyperbolic it has to be larger in size than ε₂ in both, and no such range is 0.05 eV wide. Within that stretch it comes nearest at 4.36 eV, where ε is −1.6 + 12i along a, 1.3 + 11i along b and −1.6 + 10i along c."]}, "run_times": {"this_property": ["r²SCAN single point with independent-particle optics (15 atoms, 224 k-points, 112-point k-mesh for the optics, 223 bands, k·p interpolation between the k-points): 3.1 min on 4 vCPUs (AMD EPYC)."]}}